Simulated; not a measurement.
{"material": "amorphous La₀.₉Ca₀.₁O₁.₄₅ on GaN", "family": "amorphous insulators on GaN and silicon carbide", "design": {"channel": "GaN", "host": "La", "guest": "Ca", "share": 0.1, "nitrogen": 0}, "what": "one periodic stack of amorphous La₀.₉Ca₀.₁O₁.₄₅ and GaN(0001), with two interfaces", "formula": "Ca4Ga120La36H18N120O67", "method": "Quenched from the melt with the learned potential PET-MAD, and partly relaxed in r²SCAN with the channel's inner planes held. The barriers use this stack's line-up, HSE06 edges for the channel, and dielectric-dependent PBE0 edges for the vibrating glass. The channel is two mirrored halves, whose backs are capped with hydrogen and face each other across a gap.", "check_against_measurements": {"summary": "Barriers for holes were compared with 18 photoemission values from three groups, mostly of simple oxides on GaN. A change of insulator within one group's values was 0.63 eV off, against 1.03 eV for predicting no change, but among the metal oxides alone it was hardly better than predicting no change. Barriers for electrons failed the same check (1.6 eV off, no better than no change), and oxynitrides, the interface's own dipole and the other properties are unchecked.", "properties": {"barrier for holes": {"bar": "missed, with an error in a change of 0.63 eV, where 0.5 was allowed and predicting no change gives 1.03", "least_change_taken_as_resolved": "0.65 eV"}}, "failed": {"barrier for electrons": "an error in a change of 1.63 eV, against a bar of 0.50 and 1.60 for predicting no change"}}, "known_limit": "Against 12 measured cases on GaN and SiC, ten of this method's conduction edges were within about 0.8 eV, as often high as low. MgO's was about 3 eV too low, and that of an oxide of Al and Ti 1.5 eV too high. So a change in the barrier for electrons between insulators was no better than predicting none.", "caveats": ["By our own rule, a cell is partly crystallised if its cations' strongest Bragg peak is over half a perfect crystal's. Glassy ones have 0.15 to 0.4 of it, and some lie between.", "The hybrid's gaps of these glasses can miss those of real films by about 2 eV either way. Silica's is 9.9 eV against a measured 8.9 (Afanas'ev and Stesmans, 2000), and MgO's barriers on GaN are 2.3 eV for holes and 0.1 for electrons, against a measured 1.2 and 2.8 (Supardan and colleagues, 2019)."], "against_photoemission": "This very pair wasn't compared. In the check's La₂O₃ on GaN, the barrier for holes is 0.97 eV below one group's measured value. This design may miss by another amount.", "quench_ps": 13.8, "partly_crystallised": false, "strongest_bragg_peak_of_the_cations": 0.496, "barriers_ev": {"electrons": 1.419, "holes": 0.188}, "r2scan_gap_at_one_k_point_ev": 2.131, "largest_force_left_ev_angstrom": 0.247, "structure_from_learned_potential": {"lattice_angstrom": [[9.567, 5.524, 0.0], [-9.567, 5.524, 0.0], [0.0, 0.0, 49.713]], "sites_fractional": [["Ga", 0.9933, 0.4997, 0.5644], ["Ga", 0.1649, 0.828, 0.566], ["Ga", 0.014, 0.0041, 0.5673], ["Ga", 0.1711, 0.3419, 0.567], ["Ga", 0.3383, 0.6666, 0.5654], ["Ga", 0.3364, 0.1726, 0.5567], ["Ga", 0.5079, 0.5049, 0.5658], ["Ga", 0.6715, 0.8389, 0.5665], ["Ga", 0.5023, 0.0011, 0.5575], ["Ga", 0.6642, 0.3279, 0.5649], ["Ga", 0.8362, 0.6735, 0.5651], ["Ga", 0.8394, 0.1667, 0.5577], ["N", 0.1685, 0.6639, 0.552], ["N", 0.3342, 0.0016, 0.5519], ["N", 0.1696, 0.174, 0.5517], ["N", 0.3393, 0.502, 0.5519], ["N", 0.5033, 0.8353, 0.5514], ["N", 0.5041, 0.3364, 0.5504], ["N", 0.6692, 0.6738, 0.5519], ["N", 0.8437, 0.0015, 0.5523], ["N", 0.6711, 0.1654, 0.5501], ["N", 0.8268, 0.4998, 0.5514], ["N", 0.0061, 0.8369, 0.5517], ["N", 0.0028, 0.3365, 0.5515], ["Ga", 0.1672, 0.6662, 0.5127], ["Ga", 0.3312, 0.9981, 0.5108], ["Ga", 0.164, 0.1675, 0.5119], ["Ga", 0.3345, 0.5, 0.5129], ["Ga", 0.5003, 0.8307, 0.5116], ["Ga", 0.5026, 0.3365, 0.5112], ["Ga", 0.6671, 0.6672, 0.5128], ["Ga", 0.8344, 0.9975, 0.5121], ["Ga", 0.6677, 0.1684, 0.5103], ["Ga", 0.8329, 0.501, 0.5124], ["Ga", 0.0003, 0.8333, 0.5127], ["Ga", 0.0028, 0.3362, 0.5116], ["N", 0.0, 0.5, 0.4993], ["N", 0.1667, 0.8333, 0.4993], ["N", 0.0, 0.0, 0.4993], ["N", 0.1667, 0.3333, 0.4993], ["N", 0.3333, 0.6667, 0.4993], ["N", 0.3333, 0.1667, 0.4993], ["N", 0.5, 0.5, 0.4993], ["N", 0.6667, 0.8333, 0.4993], ["N", 0.5, 0.0, 0.4993], ["N", 0.6667, 0.3333, 0.4993], ["N", 0.8333, 0.6667, 0.4993], ["N", 0.8333, 0.1667, 0.4993], ["Ga", 0.0, 0.5, 0.4599], ["Ga", 0.1667, 0.8333, 0.4599], ["Ga", 0.0, 0.0, 0.4599], ["Ga", 0.1667, 0.3333, 0.4599], ["Ga", 0.3333, 0.6667, 0.4599], ["Ga", 0.3333, 0.1667, 0.4599], ["Ga", 0.5, 0.5, 0.4599], ["Ga", 0.6667, 0.8333, 0.4599], ["Ga", 0.5, 0.0, 0.4599], ["Ga", 0.6667, 0.3333, 0.4599], ["Ga", 0.8333, 0.6667, 0.4599], ["Ga", 0.8333, 0.1667, 0.4599], ["N", 0.1667, 0.6667, 0.447], ["N", 0.3333, 1.0, 0.447], ["N", 0.1667, 0.1667, 0.447], ["N", 0.3333, 0.5, 0.447], ["N", 0.5, 0.8333, 0.447], ["N", 0.5, 0.3333, 0.447], ["N", 0.6667, 0.6667, 0.447], ["N", 0.8333, 1.0, 0.447], ["N", 0.6667, 0.1667, 0.447], ["N", 0.8333, 0.5, 0.447], ["N", 0.0, 0.8333, 0.447], ["N", 1.0, 0.3333, 0.447], ["Ga", 0.1667, 0.6667, 0.4077], ["Ga", 0.3333, 1.0, 0.4077], ["Ga", 0.1667, 0.1667, 0.4077], ["Ga", 0.3333, 0.5, 0.4077], ["Ga", 0.5, 0.8333, 0.4077], ["Ga", 0.5, 0.3333, 0.4077], ["Ga", 0.6667, 0.6667, 0.4077], ["Ga", 0.8333, 1.0, 0.4077], ["Ga", 0.6667, 0.1667, 0.4077], ["Ga", 0.8333, 0.5, 0.4077], ["Ga", 0.0, 0.8333, 0.4077], ["Ga", 1.0, 0.3333, 0.4077], ["N", 0.0, 0.5, 0.3948], ["N", 0.1667, 0.8333, 0.3948], ["N", 0.0, 0.0, 0.3948], ["N", 0.1667, 0.3333, 0.3948], ["N", 0.3333, 0.6667, 0.3948], ["N", 0.3333, 0.1667, 0.3948], ["N", 0.5, 0.5, 0.3948], ["N", 0.6667, 0.8333, 0.3948], ["N", 0.5, 0.0, 0.3948], ["N", 0.6667, 0.3333, 0.3948], ["N", 0.8333, 0.6667, 0.3948], ["N", 0.8333, 0.1667, 0.3948], ["Ga", 0.0, 0.5, 0.3554], ["Ga", 0.1667, 0.8333, 0.3554], ["Ga", 0.0, 0.0, 0.3554], ["Ga", 0.1667, 0.3333, 0.3554], ["Ga", 0.3333, 0.6667, 0.3554], ["Ga", 0.3333, 0.1667, 0.3554], ["Ga", 0.5, 0.5, 0.3554], ["Ga", 0.6667, 0.8333, 0.3554], ["Ga", 0.5, 0.0, 0.3554], ["Ga", 0.6667, 0.3333, 0.3554], ["Ga", 0.8333, 0.6667, 0.3554], ["Ga", 0.8333, 0.1667, 0.3554], ["N", 0.1667, 0.6667, 0.3425], ["N", 0.3333, 1.0, 0.3425], ["N", 0.1667, 0.1667, 0.3425], ["N", 0.3333, 0.5, 0.3425], ["N", 0.5, 0.8333, 0.3425], ["N", 0.5, 0.3333, 0.3425], ["N", 0.6667, 0.6667, 0.3425], ["N", 0.8333, 1.0, 0.3425], ["N", 0.6667, 0.1667, 0.3425], ["N", 0.8333, 0.5, 0.3425], ["N", 0.0, 0.8333, 0.3425], ["N", 1.0, 0.3333, 0.3425], ["H", 0.3333, 1.0, 0.322], ["H", 0.1667, 0.1667, 0.322], ["H", 0.3333, 0.5, 0.322], ["H", 0.5, 0.8333, 0.322], ["H", 0.6667, 0.6667, 0.322], ["H", 0.6667, 0.1667, 0.322], ["H", 0.8333, 0.5, 0.322], ["H", 0.0, 0.8333, 0.322], ["H", 1.0, 0.3333, 0.322], ["Ga", 0.999, 0.4996, 0.9971], ["Ga", 0.1653, 0.8305, 0.9998], ["Ga", 0.9935, 0.9948, 0.9986], ["Ga", 0.169, 0.3342, 0.9995], ["Ga", 0.3323, 0.6739, 1.0], ["Ga", 0.3344, 0.1624, 0.9981], ["Ga", 0.4999, 0.5011, 0.9992], ["Ga", 0.6634, 0.8328, 0.9995], ["Ga", 0.5065, 0.0025, 0.9997], ["Ga", 0.6635, 0.333, 0.0093], ["Ga", 0.8313, 0.6686, 0.0087], ["Ga", 0.8411, 0.1692, 0.9992], ["N", 0.1602, 0.6629, 0.0128], ["N", 0.3351, 0.998, 0.0123], ["N", 0.1658, 0.1622, 0.0114], ["N", 0.3354, 0.5044, 0.0121], ["N", 0.5014, 0.8363, 0.0136], ["N", 0.4956, 0.3323, 0.0133], ["N", 0.6638, 0.6664, 0.0138], ["N", 0.8311, 0.9994, 0.0127], ["N", 0.6732, 0.1704, 0.0135], ["N", 0.833, 0.5007, 0.0132], ["N", 0.9999, 0.8337, 0.0136], ["N", 0.0026, 0.3371, 0.0125], ["Ga", 0.1661, 0.666, 0.0519], ["Ga", 0.334, 1.0, 0.0517], ["Ga", 0.1664, 0.1661, 0.0513], ["Ga", 0.3329, 0.5008, 0.0517], ["Ga", 0.4999, 0.8334, 0.0523], ["Ga", 0.4961, 0.333, 0.0532], ["Ga", 0.6638, 0.667, 0.0533], ["Ga", 0.8332, 0.9998, 0.0519], ["Ga", 0.6676, 0.1638, 0.0533], ["Ga", 0.8363, 0.5005, 0.0541], ["Ga", 0.003, 0.8366, 0.0533], ["Ga", 0.0007, 0.334, 0.0517], ["N", 0.0, 0.5, 0.0651], ["N", 0.1667, 0.8333, 0.0651], ["N", 0.0, 0.0, 0.0651], ["N", 0.1667, 0.3333, 0.0651], ["N", 0.3333, 0.6667, 0.0651], ["N", 0.3333, 0.1667, 0.0651], ["N", 0.5, 0.5, 0.0651], ["N", 0.6667, 0.8333, 0.0651], ["N", 0.5, 0.0, 0.0651], ["N", 0.6667, 0.3333, 0.0651], ["N", 0.8333, 0.6667, 0.0651], ["N", 0.8333, 0.1667, 0.0651], ["Ga", 0.0, 0.5, 0.1045], ["Ga", 0.1667, 0.8333, 0.1045], ["Ga", 0.0, 0.0, 0.1045], ["Ga", 0.1667, 0.3333, 0.1045], ["Ga", 0.3333, 0.6667, 0.1045], ["Ga", 0.3333, 0.1667, 0.1045], ["Ga", 0.5, 0.5, 0.1045], ["Ga", 0.6667, 0.8333, 0.1045], ["Ga", 0.5, 0.0, 0.1045], ["Ga", 0.6667, 0.3333, 0.1045], ["Ga", 0.8333, 0.6667, 0.1045], ["Ga", 0.8333, 0.1667, 0.1045], ["N", 0.1667, 0.6667, 0.1174], ["N", 0.3333, 1.0, 0.1174], ["N", 0.1667, 0.1667, 0.1174], ["N", 0.3333, 0.5, 0.1174], ["N", 0.5, 0.8333, 0.1174], ["N", 0.5, 0.3333, 0.1174], ["N", 0.6667, 0.6667, 0.1174], ["N", 0.8333, 1.0, 0.1174], ["N", 0.6667, 0.1667, 0.1174], ["N", 0.8333, 0.5, 0.1174], ["N", 0.0, 0.8333, 0.1174], ["N", 1.0, 0.3333, 0.1174], ["Ga", 0.1667, 0.6667, 0.1567], ["Ga", 0.3333, 1.0, 0.1567], ["Ga", 0.1667, 0.1667, 0.1567], ["Ga", 0.3333, 0.5, 0.1567], ["Ga", 0.5, 0.8333, 0.1567], ["Ga", 0.5, 0.3333, 0.1567], ["Ga", 0.6667, 0.6667, 0.1567], ["Ga", 0.8333, 1.0, 0.1567], ["Ga", 0.6667, 0.1667, 0.1567], ["Ga", 0.8333, 0.5, 0.1567], ["Ga", 0.0, 0.8333, 0.1567], ["Ga", 1.0, 0.3333, 0.1567], ["N", 0.0, 0.5, 0.1696], ["N", 0.1667, 0.8333, 0.1696], ["N", 0.0, 0.0, 0.1696], ["N", 0.1667, 0.3333, 0.1696], ["N", 0.3333, 0.6667, 0.1696], ["N", 0.3333, 0.1667, 0.1696], ["N", 0.5, 0.5, 0.1696], ["N", 0.6667, 0.8333, 0.1696], ["N", 0.5, 0.0, 0.1696], ["N", 0.6667, 0.3333, 0.1696], ["N", 0.8333, 0.6667, 0.1696], ["N", 0.8333, 0.1667, 0.1696], ["Ga", 0.0, 0.5, 0.209], ["Ga", 0.1667, 0.8333, 0.209], ["Ga", 0.0, 0.0, 0.209], ["Ga", 0.1667, 0.3333, 0.209], ["Ga", 0.3333, 0.6667, 0.209], ["Ga", 0.3333, 0.1667, 0.209], ["Ga", 0.5, 0.5, 0.209], ["Ga", 0.6667, 0.8333, 0.209], ["Ga", 0.5, 0.0, 0.209], ["Ga", 0.6667, 0.3333, 0.209], ["Ga", 0.8333, 0.6667, 0.209], ["Ga", 0.8333, 0.1667, 0.209], ["N", 0.1667, 0.6667, 0.2218], ["N", 0.3333, 1.0, 0.2218], ["N", 0.1667, 0.1667, 0.2218], ["N", 0.3333, 0.5, 0.2218], ["N", 0.5, 0.8333, 0.2218], ["N", 0.5, 0.3333, 0.2218], ["N", 0.6667, 0.6667, 0.2218], ["N", 0.8333, 1.0, 0.2218], ["N", 0.6667, 0.1667, 0.2218], ["N", 0.8333, 0.5, 0.2218], ["N", 0.0, 0.8333, 0.2218], ["N", 1.0, 0.3333, 0.2218], ["H", 0.3333, 1.0, 0.2424], ["H", 0.1667, 0.1667, 0.2424], ["H", 0.3333, 0.5, 0.2424], ["H", 0.5, 0.8333, 0.2424], ["H", 0.6667, 0.6667, 0.2424], ["H", 0.6667, 0.1667, 0.2424], ["H", 0.8333, 0.5, 0.2424], ["H", 0.0, 0.8333, 0.2424], ["H", 1.0, 0.3333, 0.2424], ["O", 0.8535, 0.8314, 0.9039], ["La", 0.3519, 0.4107, 0.6305], ["O", 0.9602, 0.4887, 0.9608], ["La", 0.1549, 0.1188, 0.9364], ["O", 0.5521, 0.8564, 0.7045], ["O", 0.3625, 0.905, 0.8595], ["O", 0.8375, 0.1744, 0.6883], ["La", 0.5223, 0.2882, 0.6863], ["O", 0.6542, 0.5087, 0.6654], ["La", 0.0712, 0.3903, 0.9319], ["O", 0.7294, 0.0349, 0.7571], ["O", 0.5728, 0.8469, 0.9071], ["O", 0.408, 0.0692, 0.71], ["O", 0.9644, 0.4951, 0.6002], ["La", 0.1536, 0.6249, 0.625], ["O", 0.3592, 0.2201, 0.6525], ["O", 0.4611, 0.4115, 0.7157], ["O", 0.0796, 0.6993, 0.7103], ["La", 0.1606, 0.1417, 0.8086], ["La", 0.943, 0.1826, 0.8673], ["O", 0.3181, 0.8625, 0.7627], ["O", 0.6613, 0.2874, 0.8482], ["O", 0.1557, 0.9321, 0.9129], ["La", 0.75, 0.4795, 0.6224], ["O", 0.7342, 0.9871, 0.8521], ["O", 0.7532, 0.7176, 0.7175], ["Ca", 0.5478, 0.3106, 0.8113], ["O", 0.3625, 0.6781, 0.6018], ["La", 0.7855, 0.9608, 0.6999], ["La", 0.7884, 0.9756, 0.9331], ["O", 0.9646, 0.9614, 0.9622], ["O", 0.3441, 0.0792, 0.8035], ["O", 0.1079, 0.6889, 0.8245], ["O", 0.3586, 0.1646, 0.9614], ["O", 0.7708, 0.403, 0.7143], ["O", 0.8395, 0.6888, 0.6016], ["La", 0.0354, 0.8833, 0.8725], ["La", 0.5041, 0.8139, 0.7513], ["La", 0.3176, 0.392, 0.8681], ["O", 0.4932, 0.5964, 0.7587], ["O", 0.6834, 0.8805, 0.602], ["La", 0.0424, 0.447, 0.812], ["O", 0.237, 0.2196, 0.7638], ["Ca", 0.8882, 0.6866, 0.8092], ["O", 0.9063, 0.4873, 0.7793], ["O", 0.0044, 0.6593, 0.8906], ["O", 0.7934, 0.2186, 0.9027], ["La", 0.3361, 0.8716, 0.8123], ["La", 0.4504, 0.6478, 0.9373], ["O", 0.1023, 0.4219, 0.8584], ["La", 0.9583, 0.4018, 0.6909], ["La", 0.6474, 0.7543, 0.8719], ["O", 0.1757, 0.3329, 0.9631], ["La", 0.2155, 0.6658, 0.8719], ["O", 0.5444, 0.0399, 0.9638], ["O", 0.1463, 0.8301, 0.9635], ["O", 0.0026, 0.1627, 0.9119], ["O", 0.8526, 0.179, 0.9621], ["La", 0.3264, 0.8378, 0.6968], ["O", 0.4133, 0.6257, 0.8526], ["O", 0.3695, 0.3533, 0.8243], ["Ca", 0.5502, 0.6271, 0.6881], ["O", 0.5297, 0.4887, 0.6016], ["La", 0.7664, 0.4935, 0.8754], ["O", 0.3187, 0.8498, 0.652], ["La", 0.2092, 0.9929, 0.6345], ["O", 0.5826, 0.279, 0.7651], ["O", 0.2328, 0.5256, 0.7854], ["O", 0.9486, 0.9156, 0.8026], ["La", 0.9521, 0.7092, 0.9343], ["O", 0.3817, 0.5977, 0.6576], ["La", 0.5001, 0.3631, 0.928], ["O", 0.706, 0.8277, 0.6616], ["O", 0.6576, 0.5508, 0.7966], ["O", 0.8231, 0.7012, 0.8517], ["O", 0.3355, 0.7133, 0.9642], ["O", 0.1738, 0.3639, 0.6029], ["La", 0.4601, 0.5813, 0.8061], ["O", 0.5223, 0.5045, 0.963], ["La", 0.5812, 0.0831, 0.8741], ["La", 0.27, 0.4215, 0.7418], ["O", 0.2997, 0.6413, 0.7268], ["O", 0.9647, 0.2053, 0.8131], ["O", 0.0571, 0.0167, 0.603], ["O", 0.5298, 0.8278, 0.8001], ["O", 0.6346, 0.2779, 0.5997], ["La", 0.3498, 0.9314, 0.9378], ["O", 0.1902, 0.8272, 0.6019], ["O", 0.5081, 0.1505, 0.9131], ["O", 0.5603, 0.506, 0.8851], ["O", 0.6475, 0.8092, 0.9634], ["O", 0.9536, 0.5395, 0.6566], ["La", 0.3604, 0.1043, 0.754], ["O", 0.1159, 0.1229, 0.8574], ["O", 0.0124, 0.8809, 0.6599], ["O", 0.7503, 0.4766, 0.9228], ["Ca", 0.8569, 0.8677, 0.6254], ["La", 0.891, 0.6823, 0.6848], ["La", 0.6554, 0.5254, 0.7484], ["O", 0.0294, 0.3917, 0.7356], ["La", 0.7833, 0.9838, 0.8024], ["O", 0.2456, 0.5923, 0.9118], ["La", 0.1141, 0.6318, 0.7512], ["La", 0.7858, 0.2738, 0.7511], ["O", 0.3001, 0.3481, 0.9137], ["La", 0.5185, 0.8151, 0.6359], ["La", 0.717, 0.2583, 0.9421]]}, "structure_after_r2scan": {"lattice_angstrom": [[9.567, 5.524, 0.0], [-9.567, 5.524, 0.0], [0.0, 0.0, 49.713]], "sites_fractional": [["Ga", 0.9898, 0.497, 0.5645], ["Ga", 0.161, 0.8249, 0.5662], ["Ga", 0.0095, 0.0008, 0.5678], ["Ga", 0.1682, 0.3401, 0.5672], ["Ga", 0.3342, 0.6652, 0.5655], ["Ga", 0.3353, 0.1711, 0.5582], ["Ga", 0.5043, 0.5024, 0.5654], ["Ga", 0.6669, 0.8367, 0.5668], ["Ga", 0.5015, 0.0008, 0.559], ["Ga", 0.6613, 0.3249, 0.5646], ["Ga", 0.8323, 0.6706, 0.5657], ["Ga", 0.8372, 0.1652, 0.5586], ["N", 0.1646, 0.6617, 0.5518], ["N", 0.3322, 0.9996, 0.5522], ["N", 0.1676, 0.1712, 0.5522], ["N", 0.3362, 0.5005, 0.5518], ["N", 0.5001, 0.8342, 0.5513], ["N", 0.5016, 0.3341, 0.5501], ["N", 0.6663, 0.6722, 0.5519], ["N", 0.8402, 0.9995, 0.5524], ["N", 0.6696, 0.1635, 0.5499], ["N", 0.8238, 0.498, 0.5513], ["N", 0.0023, 0.8342, 0.5518], ["N", 0.0005, 0.3344, 0.5514], ["Ga", 0.1666, 0.6658, 0.5129], ["Ga", 0.3313, 0.9981, 0.5114], ["Ga", 0.1642, 0.1674, 0.5125], ["Ga", 0.334, 0.4999, 0.5131], ["Ga", 0.5, 0.8311, 0.5121], ["Ga", 0.5018, 0.3358, 0.5114], ["Ga", 0.6669, 0.6672, 0.5131], ["Ga", 0.8342, 0.9975, 0.5126], ["Ga", 0.6675, 0.1678, 0.5106], ["Ga", 0.8323, 0.5009, 0.5127], ["Ga", 0.9997, 0.8329, 0.513], ["Ga", 0.0023, 0.3356, 0.512], ["N", 0.0, 0.5, 0.4993], ["N", 0.1667, 0.8333, 0.4993], ["N", 0.0, 0.0, 0.4993], ["N", 0.1667, 0.3333, 0.4993], ["N", 0.3333, 0.6667, 0.4993], ["N", 0.3333, 0.1667, 0.4993], ["N", 0.5, 0.5, 0.4993], ["N", 0.6667, 0.8333, 0.4993], ["N", 0.5, 0.0, 0.4993], ["N", 0.6667, 0.3333, 0.4993], ["N", 0.8333, 0.6667, 0.4993], ["N", 0.8333, 0.1667, 0.4993], ["Ga", 0.0, 0.5, 0.4599], ["Ga", 0.1667, 0.8333, 0.4599], ["Ga", 0.0, 0.0, 0.4599], ["Ga", 0.1667, 0.3333, 0.4599], ["Ga", 0.3333, 0.6667, 0.4599], ["Ga", 0.3333, 0.1667, 0.4599], ["Ga", 0.5, 0.5, 0.4599], ["Ga", 0.6667, 0.8333, 0.4599], ["Ga", 0.5, 0.0, 0.4599], ["Ga", 0.6667, 0.3333, 0.4599], ["Ga", 0.8333, 0.6667, 0.4599], ["Ga", 0.8333, 0.1667, 0.4599], ["N", 0.1667, 0.6667, 0.447], ["N", 0.3333, 1.0, 0.447], ["N", 0.1667, 0.1667, 0.447], ["N", 0.3333, 0.5, 0.447], ["N", 0.5, 0.8333, 0.447], ["N", 0.5, 0.3333, 0.447], ["N", 0.6667, 0.6667, 0.447], ["N", 0.8333, 1.0, 0.447], ["N", 0.6667, 0.1667, 0.447], ["N", 0.8333, 0.5, 0.447], ["N", 0.0, 0.8333, 0.447], ["N", 1.0, 0.3333, 0.447], ["Ga", 0.1667, 0.6667, 0.4077], ["Ga", 0.3333, 1.0, 0.4077], ["Ga", 0.1667, 0.1667, 0.4077], ["Ga", 0.3333, 0.5, 0.4077], ["Ga", 0.5, 0.8333, 0.4077], ["Ga", 0.5, 0.3333, 0.4077], ["Ga", 0.6667, 0.6667, 0.4077], ["Ga", 0.8333, 1.0, 0.4077], ["Ga", 0.6667, 0.1667, 0.4077], ["Ga", 0.8333, 0.5, 0.4077], ["Ga", 0.0, 0.8333, 0.4077], ["Ga", 1.0, 0.3333, 0.4077], ["N", 0.0, 0.5, 0.3948], ["N", 0.1667, 0.8333, 0.3948], ["N", 0.0, 0.0, 0.3948], ["N", 0.1667, 0.3333, 0.3948], ["N", 0.3333, 0.6667, 0.3948], ["N", 0.3333, 0.1667, 0.3948], ["N", 0.5, 0.5, 0.3948], ["N", 0.6667, 0.8333, 0.3948], ["N", 0.5, 0.0, 0.3948], ["N", 0.6667, 0.3333, 0.3948], ["N", 0.8333, 0.6667, 0.3948], ["N", 0.8333, 0.1667, 0.3948], ["Ga", 0.0, 0.5, 0.3554], ["Ga", 0.1667, 0.8333, 0.3554], ["Ga", 0.0, 0.0, 0.3554], ["Ga", 0.1667, 0.3333, 0.3554], ["Ga", 0.3333, 0.6667, 0.3554], ["Ga", 0.3333, 0.1667, 0.3554], ["Ga", 0.5, 0.5, 0.3554], ["Ga", 0.6667, 0.8333, 0.3554], ["Ga", 0.5, 0.0, 0.3554], ["Ga", 0.6667, 0.3333, 0.3554], ["Ga", 0.8333, 0.6667, 0.3554], ["Ga", 0.8333, 0.1667, 0.3554], ["N", 0.1667, 0.6667, 0.3425], ["N", 0.3333, 1.0, 0.3425], ["N", 0.1667, 0.1667, 0.3425], ["N", 0.3333, 0.5, 0.3425], ["N", 0.5, 0.8333, 0.3425], ["N", 0.5, 0.3333, 0.3425], ["N", 0.6667, 0.6667, 0.3425], ["N", 0.8333, 1.0, 0.3425], ["N", 0.6667, 0.1667, 0.3425], ["N", 0.8333, 0.5, 0.3425], ["N", 0.0, 0.8333, 0.3425], ["N", 1.0, 0.3333, 0.3425], ["H", 0.3333, 1.0, 0.322], ["H", 0.1667, 0.1667, 0.322], ["H", 0.3333, 0.5, 0.322], ["H", 0.5, 0.8333, 0.322], ["H", 0.6667, 0.6667, 0.322], ["H", 0.6667, 0.1667, 0.322], ["H", 0.8333, 0.5, 0.322], ["H", 0.0, 0.8333, 0.322], ["H", 1.0, 0.3333, 0.322], ["Ga", 0.9993, 0.4949, 0.9977], ["Ga", 0.1664, 0.8307, 0.9981], ["Ga", 0.9939, 0.9965, 0.9982], ["Ga", 0.1729, 0.3401, 0.0002], ["Ga", 0.3329, 0.6734, 0.001], ["Ga", 0.3303, 0.1619, 0.9976], ["Ga", 0.5016, 0.5, 0.9994], ["Ga", 0.6609, 0.83, 0.9992], ["Ga", 0.5017, 0.9994, 0.999], ["Ga", 0.6644, 0.3328, 0.0081], ["Ga", 0.8329, 0.6701, 0.0072], ["Ga", 0.8402, 0.1664, 0.9984], ["N", 0.1593, 0.6625, 0.0128], ["N", 0.3332, 0.998, 0.0121], ["N", 0.1646, 0.1651, 0.0115], ["N", 0.3403, 0.5075, 0.0134], ["N", 0.5018, 0.8376, 0.0141], ["N", 0.4956, 0.33, 0.0132], ["N", 0.6654, 0.6656, 0.0139], ["N", 0.8297, 0.997, 0.0126], ["N", 0.6719, 0.1688, 0.0126], ["N", 0.8339, 0.5013, 0.0131], ["N", 0.0019, 0.8348, 0.0131], ["N", 0.0011, 0.3333, 0.0129], ["Ga", 0.1657, 0.6664, 0.0516], ["Ga", 0.3334, 0.9997, 0.0512], ["Ga", 0.1662, 0.1664, 0.051], ["Ga", 0.3339, 0.5013, 0.0521], ["Ga", 0.5003, 0.834, 0.0523], ["Ga", 0.4963, 0.3325, 0.0527], ["Ga", 0.6644, 0.667, 0.053], ["Ga", 0.8329, 0.9995, 0.0515], ["Ga", 0.6674, 0.1637, 0.0525], ["Ga", 0.836, 0.5008, 0.0535], ["Ga", 0.0032, 0.8365, 0.0525], ["Ga", 0.0003, 0.3332, 0.0517], ["N", 0.0, 0.5, 0.0651], ["N", 0.1667, 0.8333, 0.0651], ["N", 0.0, 0.0, 0.0651], ["N", 0.1667, 0.3333, 0.0651], ["N", 0.3333, 0.6667, 0.0651], ["N", 0.3333, 0.1667, 0.0651], ["N", 0.5, 0.5, 0.0651], ["N", 0.6667, 0.8333, 0.0651], ["N", 0.5, 0.0, 0.0651], ["N", 0.6667, 0.3333, 0.0651], ["N", 0.8333, 0.6667, 0.0651], ["N", 0.8333, 0.1667, 0.0651], ["Ga", 0.0, 0.5, 0.1045], ["Ga", 0.1667, 0.8333, 0.1045], ["Ga", 0.0, 0.0, 0.1045], ["Ga", 0.1667, 0.3333, 0.1045], ["Ga", 0.3333, 0.6667, 0.1045], ["Ga", 0.3333, 0.1667, 0.1045], ["Ga", 0.5, 0.5, 0.1045], ["Ga", 0.6667, 0.8333, 0.1045], ["Ga", 0.5, 0.0, 0.1045], ["Ga", 0.6667, 0.3333, 0.1045], ["Ga", 0.8333, 0.6667, 0.1045], ["Ga", 0.8333, 0.1667, 0.1045], ["N", 0.1667, 0.6667, 0.1174], ["N", 0.3333, 1.0, 0.1174], ["N", 0.1667, 0.1667, 0.1174], ["N", 0.3333, 0.5, 0.1174], ["N", 0.5, 0.8333, 0.1174], ["N", 0.5, 0.3333, 0.1174], ["N", 0.6667, 0.6667, 0.1174], ["N", 0.8333, 1.0, 0.1174], ["N", 0.6667, 0.1667, 0.1174], ["N", 0.8333, 0.5, 0.1174], ["N", 0.0, 0.8333, 0.1174], ["N", 1.0, 0.3333, 0.1174], ["Ga", 0.1667, 0.6667, 0.1567], ["Ga", 0.3333, 1.0, 0.1567], ["Ga", 0.1667, 0.1667, 0.1567], ["Ga", 0.3333, 0.5, 0.1567], ["Ga", 0.5, 0.8333, 0.1567], ["Ga", 0.5, 0.3333, 0.1567], ["Ga", 0.6667, 0.6667, 0.1567], ["Ga", 0.8333, 1.0, 0.1567], ["Ga", 0.6667, 0.1667, 0.1567], ["Ga", 0.8333, 0.5, 0.1567], ["Ga", 0.0, 0.8333, 0.1567], ["Ga", 1.0, 0.3333, 0.1567], ["N", 0.0, 0.5, 0.1696], ["N", 0.1667, 0.8333, 0.1696], ["N", 0.0, 0.0, 0.1696], ["N", 0.1667, 0.3333, 0.1696], ["N", 0.3333, 0.6667, 0.1696], ["N", 0.3333, 0.1667, 0.1696], ["N", 0.5, 0.5, 0.1696], ["N", 0.6667, 0.8333, 0.1696], ["N", 0.5, 0.0, 0.1696], ["N", 0.6667, 0.3333, 0.1696], ["N", 0.8333, 0.6667, 0.1696], ["N", 0.8333, 0.1667, 0.1696], ["Ga", 0.0, 0.5, 0.209], ["Ga", 0.1667, 0.8333, 0.209], ["Ga", 0.0, 0.0, 0.209], ["Ga", 0.1667, 0.3333, 0.209], ["Ga", 0.3333, 0.6667, 0.209], ["Ga", 0.3333, 0.1667, 0.209], ["Ga", 0.5, 0.5, 0.209], ["Ga", 0.6667, 0.8333, 0.209], ["Ga", 0.5, 0.0, 0.209], ["Ga", 0.6667, 0.3333, 0.209], ["Ga", 0.8333, 0.6667, 0.209], ["Ga", 0.8333, 0.1667, 0.209], ["N", 0.1667, 0.6667, 0.2218], ["N", 0.3333, 1.0, 0.2218], ["N", 0.1667, 0.1667, 0.2218], ["N", 0.3333, 0.5, 0.2218], ["N", 0.5, 0.8333, 0.2218], ["N", 0.5, 0.3333, 0.2218], ["N", 0.6667, 0.6667, 0.2218], ["N", 0.8333, 1.0, 0.2218], ["N", 0.6667, 0.1667, 0.2218], ["N", 0.8333, 0.5, 0.2218], ["N", 0.0, 0.8333, 0.2218], ["N", 1.0, 0.3333, 0.2218], ["H", 0.3333, 1.0, 0.2424], ["H", 0.1667, 0.1667, 0.2424], ["H", 0.3333, 0.5, 0.2424], ["H", 0.5, 0.8333, 0.2424], ["H", 0.6667, 0.6667, 0.2424], ["H", 0.6667, 0.1667, 0.2424], ["H", 0.8333, 0.5, 0.2424], ["H", 0.0, 0.8333, 0.2424], ["H", 1.0, 0.3333, 0.2424], ["O", 0.8423, 0.8575, 0.8943], ["La", 0.346, 0.4023, 0.6309], ["O", 0.9541, 0.4688, 0.9618], ["La", 0.1425, 0.0592, 0.932], ["O", 0.5175, 0.8288, 0.7036], ["O", 0.3455, 0.8655, 0.858], ["O", 0.782, 0.1613, 0.7005], ["La", 0.4979, 0.2658, 0.6866], ["O", 0.6236, 0.4919, 0.6638], ["La", 0.0626, 0.3531, 0.9317], ["O", 0.707, 0.9941, 0.7553], ["O", 0.5362, 0.8047, 0.9087], ["O", 0.368, 0.0392, 0.7077], ["O", 0.9534, 0.4834, 0.5999], ["La", 0.1413, 0.6119, 0.6257], ["O", 0.34, 0.2052, 0.6511], ["O", 0.4286, 0.3831, 0.7144], ["O", 0.0418, 0.6549, 0.7097], ["La", 0.1402, 0.1075, 0.8085], ["La", 0.9219, 0.1263, 0.8684], ["O", 0.2893, 0.8287, 0.7611], ["O", 0.644, 0.2549, 0.8453], ["O", 0.1403, 0.8751, 0.9082], ["La", 0.7349, 0.4678, 0.6227], ["O", 0.7009, 0.9542, 0.8497], ["O", 0.7173, 0.6992, 0.7177], ["Ca", 0.5255, 0.2751, 0.8087], ["O", 0.3518, 0.6767, 0.6016], ["La", 0.7514, 0.9414, 0.7033], ["La", 0.7755, 0.9519, 0.932], ["O", 0.9648, 0.9641, 0.9622], ["O", 0.3217, 0.0435, 0.8024], ["O", 0.0832, 0.6544, 0.8258], ["O", 0.3382, 0.1642, 0.9611], ["O", 0.746, 0.4005, 0.7138], ["O", 0.8265, 0.6799, 0.6019], ["La", 0.0083, 0.8383, 0.8677], ["La", 0.4729, 0.7731, 0.751], ["La", 0.2953, 0.3516, 0.868], ["O", 0.4572, 0.5552, 0.7587], ["O", 0.6723, 0.8783, 0.6021], ["La", 0.0086, 0.4049, 0.8137], ["O", 0.2038, 0.1789, 0.7632], ["Ca", 0.858, 0.6444, 0.8084], ["O", 0.8825, 0.4514, 0.781], ["O", 0.9694, 0.6113, 0.8848], ["O", 0.761, 0.1466, 0.9029], ["La", 0.3091, 0.8325, 0.8114], ["La", 0.4209, 0.6148, 0.9399], ["O", 0.0779, 0.3758, 0.8627], ["La", 0.9309, 0.3925, 0.6917], ["La", 0.6192, 0.7259, 0.8712], ["O", 0.2003, 0.384, 0.965], ["La", 0.1932, 0.6291, 0.8715], ["O", 0.5287, 0.0285, 0.963], ["O", 0.1498, 0.8314, 0.9617], ["O", 0.0051, 0.1382, 0.9133], ["O", 0.8509, 0.1661, 0.9616], ["La", 0.291, 0.8049, 0.6972], ["O", 0.3799, 0.583, 0.8529], ["O", 0.3494, 0.3179, 0.8238], ["Ca", 0.5173, 0.6074, 0.6889], ["O", 0.5194, 0.4769, 0.6008], ["La", 0.7333, 0.4567, 0.8733], ["O", 0.2966, 0.8321, 0.6519], ["La", 0.1885, 0.9744, 0.6361], ["O", 0.5551, 0.2436, 0.7622], ["O", 0.1985, 0.4902, 0.7864], ["O", 0.9272, 0.879, 0.8055], ["La", 0.9808, 0.6449, 0.9308], ["O", 0.3579, 0.587, 0.6563], ["La", 0.4845, 0.345, 0.9283], ["O", 0.6877, 0.8202, 0.6621], ["O", 0.6305, 0.5153, 0.7952], ["O", 0.7846, 0.6607, 0.8504], ["O", 0.3384, 0.719, 0.9659], ["O", 0.1674, 0.359, 0.6031], ["La", 0.4318, 0.5434, 0.8058], ["O", 0.5227, 0.4946, 0.9634], ["La", 0.56, 0.0524, 0.8711], ["La", 0.2359, 0.3833, 0.7418], ["O", 0.2698, 0.6049, 0.7261], ["O", 0.9446, 0.1656, 0.8145], ["O", 0.0423, 0.0084, 0.6035], ["O", 0.5049, 0.7918, 0.7992], ["O", 0.6227, 0.2641, 0.5988], ["La", 0.3467, 0.8893, 0.9336], ["O", 0.1769, 0.8178, 0.6019], ["O", 0.4885, 0.1283, 0.9109], ["O", 0.5386, 0.4772, 0.8857], ["O", 0.6344, 0.7924, 0.9638], ["O", 0.9239, 0.5209, 0.6559], ["La", 0.3301, 0.0676, 0.7528], ["O", 0.1091, 0.0887, 0.8581], ["O", 0.9898, 0.8619, 0.6604], ["O", 0.7395, 0.4438, 0.9217], ["Ca", 0.8405, 0.8589, 0.6264], ["La", 0.8582, 0.664, 0.6855], ["La", 0.6253, 0.4909, 0.7474], ["O", 0.0015, 0.3636, 0.7354], ["La", 0.7605, 0.9476, 0.8019], ["O", 0.1883, 0.6068, 0.9177], ["La", 0.0829, 0.5942, 0.7523], ["La", 0.7558, 0.2304, 0.7474], ["O", 0.2881, 0.3511, 0.9156], ["La", 0.5044, 0.8098, 0.637], ["La", 0.699, 0.2257, 0.9391]]}, "definitions": "The barrier for holes is the channel's valence edge less the insulator's, and that for electrons is the insulator's conduction edge less the channel's. By our own rule, the glass's valence edge passes over one filled level for every 20 anions, which in oxides usually puts it 0.2 to 0.7 eV under the highest, and with nitrogen can put it further. Its conduction edge passes over up to as many empty levels that are spread over fewer than ten atoms.", "run_times": ["r²SCAN and HSE06 on the channel's crystal (4 atoms): 11 s on 16 vCPUs (Intel Xeon).", "melt, quench and vibrations of the glass with PET-MAD, 6 runs (93 atoms): 1,670 to 1,795 s each on 4 vCPUs (AMD EPYC).", "r²SCAN relaxation of the glass in the DFT code, 6 runs (93 atoms): 299 to 1,258 s each on 16 vCPUs (AMD EPYC, Intel Xeon).", "levels of the glass in the DFT code, once with HSE06 and twice with dielectric-dependent PBE0, 6 runs (93 atoms): 325 to 815 s each on 16 vCPUs (AMD EPYC, Intel Xeon).", "melt and quench of the insulator on the channel with PET-MAD, 10 runs (275 atoms): 1,062 to 3,047 s each on 16 vCPUs (AMD EPYC).", "r²SCAN relaxation of the stack in the DFT code, 10 runs (365 atoms): 482 to 2,438 s each on 16 vCPUs (AMD EPYC, Intel Xeon)."]}